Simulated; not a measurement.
{"step": "Mo(N(CH3)2)4* → Mo(CH3NCH2)(N(CH3)2)3* + H*", "face": "Mo(110)", "about": "Part of a network of reactions for the thermal atomic layer deposition of Mo on itself. The slab was cut from the crystal at rev-vdW-DF2's lattice (a = 3.149 Å), and is 6.7 Å thick, with its lowest 50% of atoms held. In rev-vdW-DF2's tests of this slab with Cl, CO and an adatom, a finer k-mesh than the energies' moved an energy of adsorption by up to 0.03 eV (1.5%), a wider cell (where the site was the same) by 0.02 eV (0.8%), and more held layers by 0.02 eV (0.9%), where the percentages are of those energies' mean size. ", "method": "Plane-wave PAW DFT in our DFT code. rev-vdW-DF2 made the structures and vibrations, from starts that learned potentials proposed, and r²SCAN+rVV10, optB88-vdW and RPBE are single points on those structures. optB88-vdW is close kin to rev-vdW-DF2, so their agreement shows little, and RPBE has no dispersion, so it binds large fragments too weakly. A star marks what is adsorbed. Each fragment is alone in its cell on a clean face, where a film that grows is crowded and rough. Energies are electronic, with no zero-point energy unless they say so. The slab is Mo100, with its lowest 50 atoms held, in a cell of 1.75 nm² by 25 Å, with a dipole correction. Its k-mesh is 2×2 shifted for structures and 3×3 for energies, which are extrapolated from a Gaussian smearing of 0.2 eV. Each energy had a search for lower electronic states. rev-vdW-DF2's also tested for a magnet, and the other methods have spin only where it found one. Wavenumbers are with the slab held still, so by the reduced mass the stretch of a bond to one of its atoms is too low, by up to about half where that atom is much the lighter. Reactants and products are each at their lowest found, and apart, from runs that aren't among those timed here. For a metal complex that any cycle doses, a whole silane, H2, O2, O3 and N2O, that is only among the forms in which it lands from the gas. Free molecules and solids were relaxed in rev-vdW-DF2 too, in cells and meshes of their own, and each method has one cutoff for them and the slab. Atoms count as bonded within 1.22 times the sum of their covalent radii plus 0.1 Å, and hollows of different stacking aren't told apart.", "search": "The learned potential PET-MAD began 18 scans and 40 guesses with the bonds half made, and refined the lowest, which it also tried at 24 other places. Another learned potential climbed from 32 copies of the lowest tops. DFT tried 4 of the lowest paths, and a lower one may exist. Moves between sites and conformers are taken to be faster than the step. One calculator jumped between all these structures, which is the likely cause of any warning on its trajectory's energy.", "known_errors": ["Against 15 barriers of small molecules on Ru, Rh, Ir and NiAl, derived from measurements (three are those of functionals that match molecular beams, one of them RPBE), the mean absolute error was 0.41 eV (46% of the mean size) in rev-vdW-DF2, 0.50 (55%) in r²SCAN+rVV10, 0.35 (39%) in optB88-vdW and 0.16 (18%) in RPBE. On average rev-vdW-DF2 put the 7 from the gas 0.56 eV (77%) too low, the 5 splittings on the surface 0.29 eV (31%) too low and the 3 recombinations 0.28 eV (22%) too high. In rev-vdW-DF2, 29 differences between them of over 0.2 eV (0.87 on average) were 58% off, and 86% had the right sign. So rev-vdW-DF2 missed our pass mark (0.2 eV and 25%, with differences under 50% off and 85% right in sign). RPBE met it. Trends between faces are barely tested. No measured case had a halogen, a precursor or a large ligand, or was on Mo or a silicide.", "In all 26 whole reactions that were checked against tabulated enthalpies (of metal halides, carbonyls and RuO₄), all four methods put the way from the gaseous precursor to the film too far uphill, by a mean 1.6 to 1.9 eV a molecule (47% to 57% of the mean size). Their spread doesn't show this error, and how it's shared among the steps is unknown.", "A random 162 steps were searched again on PET-MAD alone, about three times as hard and from another seed. In rev-vdW-DF2 its top was over 0.1 eV lower (about 14% of a typical barrier) in 24, and that much higher in 11. Only 10 of the lower ones were converged saddles that lead to the products, and those were at most 0.5 eV lower.", "As a test of the program alone, VASP made r²SCAN+rVV10 single points on the same structures for 1099 steps of smaller fragments without spin. Its barriers differed from our DFT code's by a mean 0.004 eV (0.6% of their mean size), and by at most 0.03."], "outcome": "The top is a saddle that was converged on DFT's forces, with a negative curvature along its mode. DFT relaxations from its two sides gave the structures before and after it. Those could stop at 0.05 eV/Å, so either may be a shelf and no true minimum.", "top_above_the_reactants_eV": {"rev-vdW-DF2": 0.39, "r²SCAN+rVV10": 0.44, "optB88-vdW": 0.45, "RPBE": 0.21, "range": "0.24 eV, 64% of their mean size (0.06 eV without RPBE)"}, "top_above_the_free_molecule_eV": {"rev-vdW-DF2": -3.62, "r²SCAN+rVV10": -3.97, "optB88-vdW": -3.53, "RPBE": -0.26, "range": "3.71 eV, 130% of their mean size (0.44 eV without RPBE)", "signs": "agree"}, "reaction_energy_eV": {"rev-vdW-DF2": -1.2, "r²SCAN+rVV10": -1.3, "optB88-vdW": -1.07, "RPBE": -1.12, "range": "0.23 eV, 20% of their mean size (0.23 eV without RPBE)", "signs": "agree"}, "rates": {"about": "By transition-state theory, at kT/h over the highest in free energy of the top and the two sides, with no tunnelling, diffusion or count of equivalent paths. Where two fragments meet, a constant is per site, and is to be multiplied by both coverages. The adsorbate's atoms vibrate harmonically on a rigid slab, with imaginary modes and those under 50 cm⁻¹ raised to that, which understates the entropy of what is loosely bound.", "°C": [200, 300, 400], "forward": {"rev-vdW-DF2_zero_point_change_to_the_top_eV": -0.15, "rev-vdW-DF2_prefactor_over_the_top_at_300_°C_per_s": "4.5e+12", "log10_rate_constant_per_s": {"rev-vdW-DF2": [10.1, 10.6, 10.9], "r²SCAN+rVV10": [9.6, 10.2, 10.6], "optB88-vdW": [9.4, 10.0, 10.5], "RPBE": [12.0, 12.1, 12.3], "range": [2.6, 2.1, 1.8], "range_without_RPBE": [0.7, 0.6, 0.4]}}, "backward": {"rev-vdW-DF2_zero_point_change_to_the_top_eV": 0.04, "rev-vdW-DF2_prefactor_over_the_top_at_300_°C_per_s": "9.1e+12", "log10_rate_constant_per_s": {"rev-vdW-DF2": [-4.6, -1.4, 0.7], "r²SCAN+rVV10": [-6.0, -2.7, -0.3], "optB88-vdW": [-3.8, -0.8, 1.3], "RPBE": [-1.7, 0.9, 2.7], "range": [4.3, 3.6, 3.0], "range_without_RPBE": [2.2, 1.9, 1.6]}}, "from_the_gas": {"about": "Of an ideal gas that is trapped at every collision, and then either leaves or takes this step, on 15 sites a nm².", "collisions_per_site_and_s_at_10_Pa": [4900.0, 4400.0, 4100.0], "log10_chance_per_collision": {"rev-vdW-DF2": [0.0, 0.0, 0.0], "r²SCAN+rVV10": [0.0, 0.0, 0.0], "optB88-vdW": [0.0, 0.0, 0.0], "RPBE": [-5.2, -5.9, -6.3], "range": [5.2, 5.9, 6.3], "range_without_RPBE": [0.0, 0.0, 0.0]}}}, "in_rev-vdW-DF2": {"apart": {"Mo(N(CH3)2)4*": "Mo to 4 Mo; N to 1 Mo (×3)", "Mo(CH3NCH2)(N(CH3)2)3*": "Mo to 4 Mo; C to 3 Mo; H to 1 Mo; N to 1 Mo (×3); C to 1 Mo", "H*": "H to 3 Mo"}, "along_the_path": {"before": {"eV_against_the_top_on_the_structures_mesh": -0.37, "parting_C25–H27_Å": 1.14, "bonded": "Mo to 3 Mo; N to 1 Mo (×3)"}, "top": {"eV_against_the_top_on_the_structures_mesh": 0.0, "parting_C25–H27_Å": 1.51, "bonded": "Mo to 3 Mo; N to 1 Mo (×3); C to 1 Mo; H to 1 Mo"}, "after": {"eV_against_the_top_on_the_structures_mesh": -1.12, "parting_C25–H27_Å": 2.78, "bonded": "Mo to 3 Mo; N to 1 Mo (×3); C to 3 Mo; H to 3 Mo"}}, "at_the_top": {"bonds_to_the_slab_Å": {"Mo1–Mo(s)": [2.64, 2.88, 2.9], "N6–Mo(s)": [2.22], "N15–Mo(s)": [2.23], "N24–Mo(s)": [2.17], "C25–Mo(s)": [2.44], "H27–Mo(s)": [1.83]}, "own_bonds_Å": {"Mo1–N6": 2.09, "C2–N6": 1.47, "N6–C7": 1.48, "Mo1–N15": 2.11, "C11–N15": 1.48, "N15–C16": 1.47, "Mo1–N24": 2.2, "C20–N24": 1.47, "N24–C25": 1.44, "Mo1–N33": 2.03, "C29–N33": 1.46, "N33–C34": 1.45}, "bader_charge_e": -0.82, "bader_charges_e": {"Mo1": 1.35, "C2": 0.29, "N6": -1.09, "C7": 0.29, "C11": 0.29, "N15": -1.09, "C16": 0.29, "C20": 0.28, "N24": -1.08, "C25": 0.14, "C29": 0.32, "N33": -1.03, "C34": 0.34}, "work_function_eV": {"clean": 4.84, "with_it": 3.54}, "d_band_centre_of_the_bonded_atoms_when_clean_eV": -0.2, "largest_move_of_a_slab_atom_Å": 0.23, "wavenumbers_cm-1": "1071i 52 60 67 88 100 109 121 142 160 165 172 186 199 201 212 221 234 236 239 250 258 268 285 292 298 306 322 332 344 358 387 445 450 471 505 510 513 531 611 694 884 888 902 924 960 980 983 1018 1036 1040 1050 1063 1074 1078 1080 1092 1100 1101 1111 1125 1164 1169 1182 1207 1342 1354 1361 1368 1376 1379 1385 1385 1391 1396 1398 1404 1405 1409 1414 1416 1429 1430 1439 1444 1452 1453 1650 2619 2744 2753 2850 2855 2862 2863 2883 2889 2903 2908 2913 2916 2918 2922 2956 2985 2993 3001 3009 3038 3075 3089", "structure_Å": "Mo1 0.00 0.00 2.45; C2 -0.77 2.93 2.95; H3 -1.78 2.62 2.64; H4 -0.63 3.98 2.59; H5 -0.71 2.96 4.06; N6 0.26 2.07 2.37; C7 1.54 2.48 2.98; H8 1.76 3.54 2.72; H9 2.38 1.87 2.60; H10 1.50 2.37 4.08; C11 -2.01 -2.19 3.06; H12 -3.02 -2.61 2.89; H13 -1.30 -2.91 2.63; H14 -1.83 -2.10 4.15; N15 -1.92 -0.87 2.39; C16 -3.04 -0.08 2.92; H17 -4.00 -0.50 2.53; H18 -2.99 0.97 2.59; H19 -3.09 -0.13 4.02; C20 1.59 -2.67 2.80; H21 2.27 -3.39 2.27; H22 1.90 -2.73 3.86; H23 0.57 -3.03 2.70; N24 1.76 -1.32 2.25; C25 3.15 -0.95 2.38; H26 3.65 -1.40 3.26; H27 3.91 -1.95 1.55; H28 3.33 0.13 2.39; C29 -0.66 0.48 5.35; H30 -1.51 0.91 4.79; H31 -1.06 -0.28 6.05; H32 -0.22 1.29 5.97; N33 0.34 -0.10 4.45; C34 1.47 -0.52 5.26; H35 1.19 -1.35 5.94; H36 2.31 -0.84 4.65; H37 1.81 0.31 5.91; Mo(s) -1.58 -0.89 0.18; Mo(s) 1.12 -0.88 0.23; Mo(s) 0.28 1.73 0.17; Mo(s) 3.88 -0.88 0.06"}}, "notes": ["Whatever has over nine atoms other than H is in a wider cell than the rest. Each energy is taken against its own cell's clean slab."], "run_times": ["a search for a fragment's poses with the learned potential PET-MAD (137 atoms): 849 s on 16 vCPUs (AMD EPYC).", "a search for a step's saddles with the learned potential PET-MAD (137 atoms): 700 s on 16 vCPUs (AMD EPYC).", "rev-vdW-DF2 search for a saddle and its ends in our DFT code, with the learned potential PET-MAD choosing the steps, 2 runs (137 atoms): 1,154 to 1,692 s each on 16 vCPUs (AMD EPYC).", "rev-vdW-DF2 relaxation of a slab in our DFT code (100 atoms): 112 s on 16 vCPUs (AMD EPYC).", "rev-vdW-DF2 single point on a slab in our DFT code, with a search for lower electronic states, 3 runs (100 to 137 atoms): 64 to 610 s each on 16 vCPUs (AMD EPYC).", "r²SCAN+rVV10 single point on a slab in our DFT code, with a search for lower electronic states, 2 runs (100 to 137 atoms): 253 to 292 s each on 16 vCPUs (AMD EPYC).", "optB88-vdW single point on a slab in our DFT code, with a search for lower electronic states, 2 runs (100 to 137 atoms): 78 to 115 s each on 16 vCPUs (AMD EPYC).", "RPBE single point on a slab in our DFT code, with a search for lower electronic states, 2 runs (100 to 137 atoms): 63 to 101 s each on 16 vCPUs (AMD EPYC).", "searches for saddles and their ends with a learned potential, and not DFT (137 atoms): 38 s on one shared H100.", "rev-vdW-DF2 force constants of an adsorbate by finite differences in our DFT code, 7 runs (137 atoms): 954 to 1,261 s each on 16 vCPUs (AMD EPYC)."]}